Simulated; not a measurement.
{"material": "amorphous Al₅₅La₂₉Nb₁₆ oxide", "nominal_atomic_percent": {"Al": 20.68, "La": 10.9, "Nb": 6.02, "O": 62.41}, "how_its_cells_were_made": "The learned potential PET-MAD-S 1.6 cooled 6 melts of about 101 atoms (starting temperature 3600 to 3900 K) at 78 to 86 K/ps, with its pressure corrected to DFT's, to 45% of their starting temperature, and then to 300 K in a few ps. VASP, in r²SCAN+rVV10 without spin, then relaxed each glass's atoms and volume at 0 K. Springs kept the hot anions from pairing. So fast a quench leaves more disorder than a real glass has, and the composition may really crystallise or unmix.", "cell": "Number 6 of 6. One cell's values scatter about the glass's.", "atoms_in_the_cell": {"Al": 21, "La": 11, "Nb": 6, "O": 63}, "structure": {"method": "A learned potential's quench, last relaxed in r²SCAN+rVV10 by our DFT code.", "cubic_cell_side_angstrom": 11.047, "positions_angstrom": {"Al": [[0.9, 6.9, 2.94], [3.73, 8.47, 2.34], [8.33, 3.52, 4.28], [7.16, 1.23, 3.41], [10.3, 8.28, 5.53], [4.32, 4.22, 0.13], [10.85, 4.36, 2.84], [7.62, 1.77, 8.53], [4.34, 9.99, 10.27], [8.48, 5.7, 9.1], [3.84, 4.75, 6.62], [8.52, 5.99, 3.0], [8.89, 8.41, 7.82], [5.95, 4.51, 8.72], [6.87, 9.98, 8.47], [10.06, 2.37, 6.52], [0.75, 4.49, 5.93], [4.65, 10.4, 4.67], [3.01, 10.28, 7.3], [2.13, 3.64, 2.08], [8.94, 5.46, 6.2]], "La": [[10.75, 11.03, 8.45], [8.08, 10.7, 0.34], [5.6, 2.18, 6.1], [5.17, 4.96, 3.25], [6.3, 7.33, 0.48], [1.89, 1.68, 5.26], [6.31, 6.95, 6.1], [4.34, 1.19, 1.74], [7.61, 3.39, 0.8], [3.18, 7.09, 9.51], [2.69, 2.31, 9.22]], "Nb": [[0.49, 1.14, 1.07], [6.82, 9.05, 3.29], [2.26, 7.44, 5.74], [10.52, 8.19, 0.08], [0.31, 5.77, 8.73], [10.06, 0.24, 3.9]], "O": [[0.72, 0.78, 3.42], [9.24, 1.68, 7.87], [3.92, 10.04, 3.13], [5.19, 4.62, 5.49], [6.59, 0.51, 7.77], [6.73, 3.15, 7.93], [2.32, 5.24, 5.85], [10.66, 5.49, 6.87], [4.09, 0.64, 10.5], [7.07, 8.48, 7.6], [0.48, 2.97, 1.78], [6.41, 9.54, 1.54], [2.53, 7.58, 3.32], [10.22, 9.51, 4.31], [2.09, 0.41, 1.26], [3.85, 8.74, 0.47], [0.65, 3.0, 6.89], [0.79, 7.09, 10.08], [10.26, 6.09, 2.84], [10.63, 0.88, 5.72], [7.04, 5.27, 10.01], [6.05, 9.6, 9.97], [4.77, 5.65, 7.92], [5.88, 9.15, 4.97], [2.22, 9.26, 6.09], [8.71, 1.7, 4.2], [6.68, 3.02, 3.89], [8.6, 9.94, 8.93], [10.38, 9.1, 7.1], [0.33, 3.77, 4.42], [7.97, 10.57, 3.44], [6.9, 1.32, 1.68], [4.06, 7.17, 5.68], [3.6, 9.39, 8.71], [9.09, 3.94, 2.72], [1.69, 7.09, 7.57], [1.47, 5.22, 2.44], [4.76, 3.59, 9.65], [0.51, 7.21, 4.8], [3.57, 3.01, 6.95], [7.97, 5.37, 4.61], [1.93, 0.51, 7.79], [7.2, 5.62, 1.88], [8.73, 8.11, 0.54], [9.4, 7.22, 9.06], [8.0, 7.69, 3.4], [4.33, 5.95, 0.15], [9.05, 3.65, 5.91], [5.35, 3.57, 1.39], [9.94, 4.77, 9.5], [9.86, 0.46, 1.81], [3.96, 0.13, 6.07], [10.73, 9.95, 10.72], [2.86, 3.34, 0.52], [5.27, 7.54, 2.7], [7.75, 5.54, 7.53], [5.63, 0.71, 4.12], [8.94, 7.33, 6.12], [0.43, 8.03, 1.61], [7.88, 1.7, 10.24], [1.79, 4.79, 9.02], [3.16, 2.85, 3.28], [0.49, 1.54, 10.3]]}}, "density": {"method": "The volume that VASP's r²SCAN+rVV10 gave after the learned potential's quench.", "known_error": "It was 4% from the measured density (root mean square) in 45 oxide glasses and dense films.", "g_per_cm3": 4.51}, "thermal_conductivity": {"method": "Calculated by the harmonic theory of Allen and Feldman, in r²SCAN+rVV10 without spin, by our plane-wave PAW DFT code. That relaxed the cell's atoms again at its volume, to 0.003 eV/Å, and found its force constants by perturbation theory, at 500 eV and Γ. They were interpolated to 4×4×4 wavevectors, with the long-ranged forces of the Born charges. A mode's diffusivity sums its couplings to the others by the heat flux, and we gave that sum's delta function a Gaussian's standard deviation of 1.2 meV, which is four spacings of the lower half of the modes. The modes have Bose–Einstein statistics, and the structure is frozen at every temperature. Anharmonicity, the long free paths of sound waves, any electrons' heat and a film's interfaces are left out.", "known_error": "It usually reads low, and it failed its check on films. For about 55 bulk oxide glasses at room temperature, it gave a median 0.8 of the measured value, and 0.65 to 1.1 for eight in ten. About a quarter of those were measured as diffusivities, which we multiplied by our own heat capacities. For 19 oxide and nitride films the median was 0.8 too, but that range was 0.5 to 1.6, and it predicted the changes between one laboratory's films no better than assuming none. In–Zn and In–Ga–Zn oxides read 0.45 to 0.75, and no oxide of Hf or Zr could be checked. Other temperatures are nearly unchecked, and the cold values can be much lower still, as Si₃N₄'s was at 100 K.", "at_300_k_w_per_m_k": 0.862, "along_x_y_and_z_at_300_k_w_per_m_k": [0.893, 0.882, 0.811], "by_temperature_w_per_m_k": {"100 K": 0.405, "150 K": 0.579, "200 K": 0.705, "250 K": 0.796, "300 K": 0.862, "400 K": 0.947, "500 K": 0.996, "600 K": 1.03}}, "dielectric_response": {"method": "Perturbation theory in r²SCAN+rVV10 by our DFT code, on a shifted 2×2×2 mesh, with the ions' part from the harmonic modes at Γ. One soft mode can dominate that part in a cell.", "known_error": "These weren't themselves checked against measurements. In 356 oxide cells both constants were a median 2% above those of a method in VASP, whose static constant erred by about 25% against measured oxides. That one was 1.6 to 1.8 times too high for five of nine films with much La or Zr, and only 0.4 to 0.6 of the four highest measured constants, those of Nb₂O₅, SrTa₂O₆, LaLuO₃ and a bismuth borate.", "electronic_dielectric_constant": 3.52, "static_dielectric_constant": 15.6, "mean_born_charges_e": {"Al": 2.78, "La": 4.11, "Nb": 5.0, "O": -2.12}}, "run_times": ["r²SCAN+rVV10 relaxation, perturbation theory with a field and Allen–Feldman sums in our DFT code (101 atoms): 475 s on 16 vCPUs (AMD EPYC)."]}